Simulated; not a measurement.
{"formula": "PbInCrF6", "space_group": "P-31c", "property": "band gap", "method": {"name": "HSE06, without phonons or spin–orbit coupling, but for the values that name the coupling", "program": "dft", "known_error": "In our tests on 44 magnetic insulators of 3d metals, HSE06 missed the measured gap, mostly an edge of absorption, by 0.7 eV on average, and was usually too wide."}, "notes": ["Excitations within a partly filled d shell can absorb light far below this gap.", "That is with the moments along c, and is only an estimate, since a magnet's band edges may be other states in the two methods.", "The remaining notes are on the crystal's structure and ground state.", "r²SCAN+U can choose the wrong magnetic order, or give one to a crystal that really has none."], "caution": "The crystal's structure or ground state is in some doubt; see the notes after the results.", "values": {"band_gap_eV": 3.13, "gap_type": "direct", "valence_top_at": "M", "conduction_bottom_at": "M", "least_direct_gap_eV": 3.13, "band_gap_with_spin_orbit_eV": 2.8, "sizes_of_the_largest_moments_within_atomic_spheres_μB": {"Cr": 2.44}}, "structure": {"cell": {"a": 6.104, "c": 9.119}, "sites": [["Pb", "2b", 0, 0, 0], ["In", "2c", "1/3", "2/3", 0.25], ["Cr", "2d", "2/3", "1/3", 0.25], ["F", "12i", 0.0878, 0.3967, 0.6289]], "relaxed_in": "r²SCAN+U (U = 1 eV on Cr)", "starting_structure": "a calculated one from the Alexandria database"}, "ground_state": {"method": "r²SCAN+U", "program": "dft", "energy_above_hull_meV_per_atom": 90, "band_gap_eV": 2.32, "band_gap_with_spin_orbit_eV": 1.99, "magnetic_order": "ferromagnetic", "kind_of_order_is_decided_in_this_method": false}, "notes_on_the_results": {"notes": ["Both edges belong to the majority spin.", "The gap with spin–orbit coupling is HSE06's, less the 0.33 eV that the coupling takes from the gap in r²SCAN+U on this structure.", "The remaining notes are on the crystal's structure and ground state.", "The magnetic order is undecided, since the lowest states are too close to rank with confidence.", "The gap depends on the order: in r²SCAN+U and on the same k-points, another state, with opposed spins and no net moment, has a gap that is 0.17 eV wider."]}, "run_times": {"this_property": ["HSE06 single point (18 atoms, 24 k-points, spin-polarised): 38 s on 16 vCPUs (Intel Xeon)."]}}